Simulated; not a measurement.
{"formula": "Na2S2", "space_group": "P-62m", "property": "Seebeck coefficient against doping and temperature", "of": {"carriers": "holes"}, "method": {"name": "Boltzmann equation at a constant relaxation time, on r²SCAN's bands with spin–orbit coupling", "program": "The DFT code and BoltzTraP2 26.3.1", "known_error": "In our only tests with gaps over 1 eV in r²SCAN, on three oxides and TiCoSb, whose gaps reach 2.2 eV, it fell short of all 14 measured coefficients, typically by a third."}, "notes": ["BoltzTraP2 interpolated the bands from 191 k-points that symmetry leaves distinct, and misses further points near the edges by about 2 meV.", "Each mass is that of one parabolic band with as many holes and the same conductivity or Seebeck coefficient. Those are of the holes alone, and count the undoped crystal's own among them.", "The values without an axis are for grains of all orientations side by side.", "While one sign of carrier conducts, the coefficient depends on how the relaxation time changes with energy, and not on its length. The second set of values has scattering in proportion to the density of states, which in doped crystals missed measurements by more, nearly always falling short, and sometimes had the wrong sign.", "Doping only moves the Fermi level in the static crystal's bands, which is crude at 10²¹ per cm³. Phonon drag and polarons are left out, and whether the crystal can be so doped or so heated isn't calculated.", "The remaining notes are on the crystal's structure and ground state.", "The gap in r²SCAN is typically 20 to 30% too narrow, by our tests."], "caution": "Some of these results are doubtful; see the notes after them.", "structure": {"cell": {"a": 7.587, "c": 5.364}, "sites": [["Na", "3f", 0.3102, 0, 0], ["Na", "3g", 0.644, 0, 0.5], ["S", "2e", 0, 0, 0.3016], ["S", "4h", "1/3", "2/3", 0.1999]], "relaxed_in": "r²SCAN", "starting_structure": "a calculated one from the Materials Project"}, "values": {"net_doping_per_cm3": [1e+18, 1e+19, 1e+20, 1e+21], "seebeck_coefficient_microvolt_per_K": {"300 K": [573, 378, 203, 76], "600 K": [694, 497, 304, 136], "900 K": [605, 556, 361, 179]}, "seebeck_coefficient_with_scattering_by_density_of_states_microvolt_per_K": {"300 K": [475, 281, 122, 41], "600 K": [603, 406, 220, 80], "900 K": [438, 474, 283, 118]}, "seebeck_coefficient_by_axis_microvolt_per_K": {"a": {"300 K": [564, 370, 201, 74], "600 K": [689, 492, 299, 127], "900 K": [727, 547, 350, 165]}, "c": {"300 K": [579, 383, 204, 76], "600 K": [697, 500, 306, 140], "900 K": [548, 560, 367, 185]}}, "conductivity_over_relaxation_time_1e18_per_ohm_m_s": {"300 K": [0.021, 0.21, 2.0, 19], "600 K": [0.019, 0.19, 1.9, 18], "900 K": [0.02, 0.18, 1.8, 17]}, "conductivity_over_relaxation_time_by_axis_1e18_per_ohm_m_s": {"a": {"300 K": [0.011, 0.11, 1.1, 10], "600 K": [0.01, 0.1, 1.0, 9.4], "900 K": [0.0096, 0.092, 0.91, 8.5]}, "c": {"300 K": [0.039, 0.39, 3.8, 36], "600 K": [0.037, 0.37, 3.7, 35], "900 K": [0.041, 0.36, 3.5, 34]}}, "undoped_seebeck_coefficient_microvolt_per_K": {"600 K": -631, "900 K": -472}, "undoped_seebeck_coefficient_with_scattering_by_density_of_states_microvolt_per_K": {"600 K": -793, "900 K": -568}, "undoped_seebeck_coefficient_by_axis_microvolt_per_K": {"a": {"600 K": 422, "900 K": 463}, "c": {"600 K": -782, "900 K": -581}}, "undoped_conductivity_over_relaxation_time_1e18_per_ohm_m_s": {"600 K": 0.00014, "900 K": 0.013}, "undoped_conductivity_over_relaxation_time_by_axis_1e18_per_ohm_m_s": {"a": {"600 K": 2.7e-05, "900 K": 0.0021}, "c": {"600 K": 0.00037, "900 K": 0.036}}, "undoped_carriers_of_each_sign_per_cm3": {"600 K": 1700000000000000.0, "900 K": 1.7e+17}, "fermi_level_below_the_valence_band_top_eV": {"300 K": [-0.1, -0.04, 0.03, 0.17], "600 K": [-0.27, -0.15, -0.02, 0.15], "900 K": [-0.46, -0.29, -0.1, 0.11]}, "conductivity_mass_in_electron_masses": {"300 K": [1.4, 1.4, 1.4, 1.5], "600 K": [1.5, 1.5, 1.5, 1.6], "900 K": [1.6, 1.6, 1.6, 1.7]}, "seebeck_mass_in_electron_masses": {"300 K": [1.9, 1.9, 2.1, 2.6], "600 K": [2.4, 2.4, 2.4, 2.7], "900 K": [2.5, 2.5, 2.6, 2.6]}, "highest_power_factor_over_relaxation_time_1e10_W_per_m_K2_s": {"300 K": 11, "600 K": 33, "900 K": 54}, "doping_at_that_power_factor_per_cm3": {"300 K": 6e+20, "600 K": 1e+21, "900 K": 1e+21}, "seebeck_coefficient_at_that_power_factor_microvolt_per_K": {"300 K": 101, "600 K": 136, "900 K": 179}, "gap_of_these_bands_eV": 1.16}, "ground_state": {"method": "r²SCAN", "program": "dft", "energy_above_hull_meV_per_atom": 0, "magnetic_order": "none"}, "notes_on_the_results": {"notes": ["The undoped crystal's own electrons and holes change the coefficient by 10 μV/K or more up to 10¹⁸ per cm³ at 900 K, and the second set's often at heavier doping and lower temperature too. Those values hang on the gap, and on giving electrons and holes the same relaxation time. r²SCAN usually makes a gap too narrow. HSE06 gives these bands a gap of 1.89 eV.", "The bands have a gap of 1.16 eV, against a gap of 1.19 eV without spin–orbit coupling.", "Within 0.3 eV of their top, the valence bands have maxima at Γ (one valley), at Γ (one valley, 0.06 eV lower) and at K (2 valleys, in one spin–orbit branch, 0.26 eV lower). Valleys with a barrier of under 15 meV between them count as one. Where the coupling parts the spins, a valley that is named for a point may lie beside it.", "The undoped values hang on the gap, and the coefficient above all on the assumption that electrons and holes have the same relaxation time. At 600 K they hold only for a perfect crystal, since a real one's defects can outnumber so few carriers. At 600 K the coefficient can be tens of μV/K off, since the sums count no state over 18 kT from the Fermi level. At 300 K the gap is too wide for the sums to give them.", "The highest power factor is sought among the dopings of 10¹⁷ to 10²¹ per cm³ that give the coefficient the carriers' own sign, and leave the Fermi level within 0.5 eV of the gap. At 600 and 900 K it is still rising at one of those limits."]}, "run_times": {"this_property": ["r²SCAN+SOC single point with band energies, 3 runs (12 atoms, 45 k-points): from 9 s (bands at 20 k-points) to 28 s (bands at 108 k-points) on 16 vCPUs (AMD EPYC), summing to 57 s.", "BoltzTraP2, band interpolation and Boltzmann transport (12 atoms, 18 bands, 191 irreducible k-points): 5 s on 4 vCPUs (Intel Xeon).", "BoltzTraP2, band interpolation and search for valleys (12 atoms, 18 bands, 191 irreducible k-points): 3 s on 4 vCPUs (AMD EPYC).", "Together these used 16 vCPU-minutes."]}}